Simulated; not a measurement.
{"formula": "Ca3Ga2N4", "space_group": "C2/c", "property": "lattice thermal conductivity", "of": {"temperature_K": 600}, "method": {"name": "the phonons' Boltzmann equation with three-phonon, four-phonon and isotope scattering, and wave-like tunnelling between branches, on forces from r²SCAN", "program": "The DFT code, phono3py 4.13 and FourPhonon 1.3, with our own scripts for the force constants", "known_error": "In our test of r²SCAN near 300 K on 7 crystals with such strongly damped phonons, it was typically a factor of 1.4 from the measured value, and mostly too low."}, "notes": ["The conductivity is a mean over directions, for the perfect lattice as it is at 0 K, whether or not that survives to this temperature.", "The force constants were fitted to the forces in 78 randomly displaced supercells, with Born charges found by perturbation theory with r²SCAN.", "The strongest bonds set the cubic forces' share, which says little of a loosely held atom.", "The carriers' medians are weighted by the heat that each mode carries, and that of the free path needn't be the product of the other two. These medians follow whichever modes still carry the heat, so more scattering can raise them.", "Branches are counted from the lowest at each wavevector.", "The phonons' mesh has 350 wavevectors, and a listed mode's share of the heat is that of all its equivalent wavevectors together. The modes nearest Γ also stand for the longer waves that the mesh misses, so their shares, and those of the lowest frequencies, depend on the mesh. The four-phonon rates are sampled at random, so the lifetime and share of a mode that is scattered mostly that way can be far off.", "Tunnelling between branches is in the conductivity, and is left out of the shares of the heat and of the medians.", "The grains' walls are taken to scatter every phonon. The values by axis within one grain have the bulk crystal's tunnelling.", "An element's sites are numbered in the order in which the structure lists them.", "Wavevectors q are in the reciprocal axes of the conventional cell.", "The remaining notes are on the crystal's structure and ground state.", "The gap in r²SCAN is typically 20 to 30% too narrow, by our tests."], "caution": "Some of these results are doubtful; see the notes after them.", "structure": {"cell": {"a": 10.628, "b": 8.321, "c": 5.553, "beta": 91.19}, "sites": [["Ca", "4e", 0, 0.1016, 0.25], ["Ca", "8f", 0.1163, 0.3647, 0.5449], ["Ga", "8f", 0.203, 0.1192, 0.9054], ["N", "8f", 0.1178, 0.325, 0.0185], ["N", "8f", 0.158, 0.0812, 0.568]], "relaxed_in": "r²SCAN", "starting_structure": "a measured one from the Crystallography Open Database"}, "values": {"conductivity_W_per_m_K": 2.5, "conductivity_by_axis_W_per_m_K": {"a": 2.4, "b": 2.5, "c": 2.8}, "principal_conductivities_W_per_m_K": [2.2, 2.5, 3.0], "isotopically_pure_conductivity_W_per_m_K": 2.5, "conductivity_in_100_nm_grains_W_per_m_K": 2.2, "conductivity_by_axis_within_one_100_nm_grain_W_per_m_K": {"a": 2.0, "b": 2.1, "c": 2.4}, "frequency_below_which_heat_is_carried_in_100_nm_grains_cm-1": {"50%": 78, "90%": 283}, "percent_of_heat_by_the_lowest_three_branches_in_100_nm_grains": 64, "lattice_thermal_diffusivity_mm2_per_s": 0.89, "isochoric_heat_capacity_MJ_per_m3_K": 2.86, "heat_carriers": {"median_free_path_nm": 16, "median_speed_km_per_s": 4.0, "median_lifetime_ps": 3.3, "percent_of_heat_capacity_that_carries_half_the_heat": 0.43}, "frequency_below_which_heat_is_carried_cm-1": {"50%": 72, "90%": 248}, "percent_of_heat_by_frequency_cm-1": {"0 to 50": 29, "50 to 100": 40, "100 to 150": 10, "150 to 200": 7, "200 to 250": 4, "250 to 300": 3, "300 to 350": 1, "350 to 400": 1, "over 400": 5}, "percent_of_heat_by_branch": {"1": 18, "2": 31, "3": 22, "4": 1, "5": 1, "6": 1, "7 to 54": 25}, "modes_that_carry_the_most_heat": [{"branch": 2, "at": "q = (0, 1/5, 0)", "equivalent_wavevectors": 2, "frequency_cm-1": 40, "speed_km_per_s": 4.8, "lifetime_ps": 17, "percent_of_heat": 4.3}, {"branch": 2, "at": "q = (1/5, 0, 0)", "equivalent_wavevectors": 2, "frequency_cm-1": 27, "speed_km_per_s": 4.5, "lifetime_ps": 25, "percent_of_heat": 3.8}, {"branch": 1, "at": "q = (0, 0, 1/7)", "equivalent_wavevectors": 2, "frequency_cm-1": 36, "speed_km_per_s": 4.5, "lifetime_ps": 14, "percent_of_heat": 3.1}, {"branch": 3, "at": "q = (1/5, 0, 0)", "equivalent_wavevectors": 2, "frequency_cm-1": 44, "speed_km_per_s": 6.8, "lifetime_ps": 8.7, "percent_of_heat": 2.9}, {"branch": 3, "at": "q = (0, 1/5, 0)", "equivalent_wavevectors": 2, "frequency_cm-1": 57, "speed_km_per_s": 6.8, "lifetime_ps": 5.8, "percent_of_heat": 2.9}, {"branch": 3, "at": "q = (0, 0, 1/7)", "equivalent_wavevectors": 2, "frequency_cm-1": 55, "speed_km_per_s": 6.1, "lifetime_ps": 6.7, "percent_of_heat": 2.8}, {"branch": 3, "at": "q = (1/5, 1/5, 0)", "equivalent_wavevectors": 4, "frequency_cm-1": 72, "speed_km_per_s": 6.6, "lifetime_ps": 3.5, "percent_of_heat": 2.6}, {"branch": 2, "at": "q = (0, 0, 1/7)", "equivalent_wavevectors": 2, "frequency_cm-1": 37, "speed_km_per_s": 4.5, "lifetime_ps": 11, "percent_of_heat": 2.4}], "heat_capacity_weighted_anharmonic_linewidth_percent_of_frequency": 5.3, "cubic_forces_at_classical_thermal_displacements_percent_of_harmonic": 22, "four_phonon_percent_of_heat_carrying_phonons_scattering": 18, "tunnelling_percent_of_conductivity": 29}, "ground_state": {"method": "r²SCAN", "program": "dft", "energy_above_hull_meV_per_atom": 0, "magnetic_order": "none"}, "notes_on_the_results": {"notes": ["The direction of the lowest principal value lies 30° from a.", "The conductivity would be 18% higher without four-phonon scattering, and unchanged in the relaxation-time approximation.", "Our own correction for the longest sound waves, which phono3py's mesh samples poorly, gives 13% of the conductivity.", "Tunnelling isn't calculated again for the mean values without four-phonon scattering, with one isotope of each element and in grains, but is held at 0.73 W/(m K).", "By the fitted force constants, the lowest optical mode at Γ is 117 cm⁻¹, moving the atoms mostly along c, with 96% of its kinetic energy on Ca (84% on Ca2 and 12% on Ca1); and the lowest mode of the waves that double the cell, at the zone-boundary point q = (1, 0, 0), is 76 cm⁻¹, with 57% of its kinetic energy on Ca (41% on Ca2 and 15% on Ca1) and 36% on Ga.", "At 600 K its phonons are strongly damped. Heat then also shifts their frequencies, which is left out, and can change the value by a third or more.", "A separate calculation of its harmonic spectrum, by frozen waves, found no imaginary mode at its own wavevectors."]}, "run_times": {"this_property": ["Drawing of randomly displaced supercells: 2 s on 4 vCPUs (AMD EPYC).", "r²SCAN single point, 70 runs: from 8 s (54 atoms, 2×2×2 k-mesh) to 28 s (90 atoms, 9 k-points) on 16 vCPUs, summing to 16 min.", "r²SCAN single point, 12 runs: from 17 s (54 atoms, 4 k-points) to 30 s (90 atoms, 2 k-points) on 4 vCPUs (AMD EPYC), summing to 4.7 min.", "r²SCAN DFPT permittivity and Born charges with their ground state (18 atoms, 72 k-points, further k-points of its own for the field's response): 46 s on 16 vCPUs (AMD EPYC).", "phono3py and FourPhonon, phonon Boltzmann transport with three-phonon scattering and randomly sampled four-phonon processes, after a fit of force constants to given forces (18 atoms, 350 three-phonon q-points): 4.4 min on 16 vCPUs (AMD EPYC).", "Together these used 5.9 vCPU-hours."]}}